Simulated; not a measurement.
{"formula": "SrNiGeN", "space_group": "P4/nmm", "property": "optical response and colour of a metal", "method": {"name": "r²SCAN", "program": "dft", "known_error": "In our tests on 21 metals, its reflectance near 633 nm missed the measured one by 4 percentage points in the median, but by 19 to 28 in copper, TiN and AuAl₂, and in an earlier test by 38 in VN."}, "notes": ["The spectrum is that of independent particles, without local fields or spin–orbit coupling. The free electrons' damping isn't calculated, but taken as 0.1 eV. The transitions between bands are smeared by 0.1 eV, and their lifetimes, which would smooth peaks and dips, are left out.", "A reflectance is a flat surface's at normal incidence, and the colour is that of its mirror reflection in daylight. They and ε are means over polarisations. The film is free-standing and has that mean ε, and the sunlight is AM1.5G. The sphere is far smaller than the wavelength, and a value for a range is a mean over photon energy.", "The lowest plasmon is taken as the first energy at which ε₁ rises through zero with an ε₂ under 2, or under 5 if that zero is sharp. The strongest peak of energy loss can lie far higher. Over 8 eV ε₁ often grazes zero, so the plasmon can be many eV wide, and another zero could have counted. Its energy hasn't been tested against measurement."], "values": {"unscreened_plasma_energy_of_free_electrons_eV": 2.97, "least_unscreened_plasma_energy_over_polarisations_eV": 2.03, "polarisation_of_plasmon_and_onset": "across c", "lowest_plasmon_eV": 13.97, "interband_onset_eV": null, "reflectance_percent": {"450 nm": 32, "550 nm": 34, "633 nm": 40, "650 nm": 40}, "permittivity_at_633_nm": {"ε1": 3.9, "ε2": 9.8}, "interband_ε2": {"0.5 eV": 18, "0.75 eV": 13, "1 eV": 10, "1.25 eV": 8.5, "1.5 eV": 8.7, "2 eV": 9.5, "3 eV": 5.7, "5 eV": 5.8}, "colour_CIELAB": {"L*": 65, "a*": 6, "b*": 4, "C*": 8}, "sunlight_absorbed_by_an_opaque_piece_percent": 60, "daylight_through_a_10_nm_film_percent": 47, "width_of_hyperbolic_range_eV": 0.0, "absorption_of_a_small_sphere_in_water_um2_per_um3": {"400 to 700 nm": 23, "700 to 1350 nm": 8.8}, "mean_interband_ε2_from_800_to_2500_nm": 11}, "structure": {"origin_choice": 2, "cell": {"a": 3.791, "c": 9.059}, "sites": [["Sr", "2c", 0.25, 0.25, 0.359], ["Ni", "2a", 0.75, 0.25, 0], ["Ge", "2c", 0.25, 0.25, 0.8437], ["N", "2c", 0.25, 0.25, 0.6437]], "relaxed_in": "r²SCAN", "starting_structure": "a calculated one from the Alexandria database"}, "ground_state": {"method": "r²SCAN", "program": "dft", "energy_above_hull_meV_per_atom": 0, "magnetic_order": "none"}, "notes_on_the_results": {"notes": ["The free electrons' plasma energy is 2.97 eV (3.3 across c and 2.0 along c). The plasmon is given for light polarised across c, where the crystal conducts best. That polarisation's ε₁ first rises through zero at 2.19 eV, but with an ε₂ of 5.8 that is too damped to count as a plasmon. The lowest zero that is sharp, or has little loss, is the plasmon at 13.97 eV. By axis, the lowest plasmons are: none under 8 eV (a zero at 2.19 eV is too damped) across c and 6.14 eV (a zero at 0.74 eV is too damped) along c.", "Up to 8 eV, the mean ε₂ of the transitions between bands has local peaks of 17 at 0.6 eV, 7.4 at 3.8 eV and 8.0 at 4.7 eV. For light polarised across c, the ε₂ of the transitions between bands is already over 1 at 0.3 eV, the lowest energy that is looked at, so no onset is given. A clear window, in which it stays under 1 just above the plasmon, is looked for only where the plasmon lies under 5 eV.", "At 633 nm, by axis, ε is −0.27 + 7.7i across c and 12 + 14i along c. Depending on the polarisation, it reflects 39% across c and 43% along c, a contrast of 4 points.", "Between 0.5 and 5 eV, a small sphere of it in water absorbs with its most prominent peak at 3.00 eV, where its cross-section for each volume is 30 μm² per μm³ and ε is 1.3 + 4.0i for the polarisation that absorbs most. By 5 eV that cross-section has risen further, to 43. The sphere's plasmon needs ε₁ near −3.5 and a small ε₂.", "From 0.74 eV to 2.19 eV, ε₁ is negative for one polarisation and positive for another, and that is the widest of several such stretches. But to count as hyperbolic it has to be larger in size than ε₂ in both, and no such range is 0.05 eV wide. Within that stretch it comes nearest at 0.81 eV, where ε is −6.0 + 19i across c and 1.8 + 5.5i along c."]}, "run_times": {"this_property": ["r²SCAN single point with independent-particle optics (8 atoms, 432 k-points, 60 empty bands, k·p interpolation between the k-points): 10 min on 4 vCPUs (AMD EPYC)."]}}